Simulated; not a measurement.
{"series": "Loss of Me from GeMeₙ(OMe)₄₋ₙ as a radical, in the gas", "what_changes": "the number of Me ligands, n", "about": "These values are gathered from the members' own records, and the series may have further members that aren't given here. A pair of members is compared in the methods that have both. The methods disagree on it if two put it in opposite orders, each by more than any stated margin, and it's otherwise too close to tell if one is within that margin. Signs are counted likewise. A percentage is null where the mean size is within the margin. Agreement between methods doesn't show that they're right.", "quantities": [{"quantity": "the reaction's enthalpy at 298 K, in kJ/mol", "methods_and_checks": ["Single points, in Gaussian bases, on PBE0-D3(BJ) structures, with shared vibrational and spin–orbit terms. CCSD(T) is in a triple-zeta basis, with MP2's correction to quadruple zeta. A member may never have been made. The check that follows covers only the members that are marked as within it. On 36 measured main-group bond enthalpies (nearly all to H, halogens or alkyls, and none of them to Ga or In), ωB97M-V is off by a mean of 10 kJ/mol (3.1%), and passes the marks that were set beforehand."], "members": [{"member": "GeMe(OMe)3", "note": "It's within the check.", "ωB97M-V": 338.6, "PBE0-D3(BJ)": 327.6, "r²SCAN-D4": 304.7, "ωB97M(2)": 345.4, "CCSD(T)": 347.4}, {"member": "GeMe2(OMe)2", "note": "It's within the check.", "ωB97M-V": 338.5, "PBE0-D3(BJ)": 328.1, "r²SCAN-D4": 308.6, "ωB97M(2)": 345.3, "CCSD(T)": 344.8}, {"member": "GeMe3(OMe)", "note": "It's within the check.", "ωB97M-V": 334.2, "PBE0-D3(BJ)": 325.2, "r²SCAN-D4": 306.6, "ωB97M(2)": 340.9, "CCSD(T)": 338.4}, {"member": "GeMe4", "note": "It's within the check.", "ωB97M-V": 337.6, "PBE0-D3(BJ)": 328.8, "r²SCAN-D4": 312.0, "ωB97M(2)": 344.4, "CCSD(T)": 340.0}], "agreement": {"margin": 4.0, "all methods": {"on_each_member's_sign": {"agree": 4, "disagree": 0}, "on_each_pair's_order": {"agree": 0, "disagree": 1, "too_close_to_tell": 5}}, "PBE0-D3(BJ) against ωB97M-V": {"on_each_member's_sign": {"agree": 4, "disagree": 0}, "on_each_pair's_order": {"agree": 0, "disagree": 0, "too_close_to_tell": 6}, "mean_difference": -9.8, "mean_absolute_difference_as_percent_of_the_mean_size": 2.9, "mean_absolute_difference_in_changes_between_members_as_percent_of_their_mean_size": null}, "r²SCAN-D4 against ωB97M-V": {"on_each_member's_sign": {"agree": 4, "disagree": 0}, "on_each_pair's_order": {"agree": 0, "disagree": 0, "too_close_to_tell": 6}, "mean_difference": -29.2, "mean_absolute_difference_as_percent_of_the_mean_size": 8.7, "mean_absolute_difference_in_changes_between_members_as_percent_of_their_mean_size": null}, "ωB97M(2) against ωB97M-V": {"on_each_member's_sign": {"agree": 4, "disagree": 0}, "on_each_pair's_order": {"agree": 2, "disagree": 0, "too_close_to_tell": 4}, "mean_difference": 6.77, "mean_absolute_difference_as_percent_of_the_mean_size": 2.0, "mean_absolute_difference_in_changes_between_members_as_percent_of_their_mean_size": null}, "CCSD(T) against ωB97M-V": {"on_each_member's_sign": {"agree": 4, "disagree": 0}, "on_each_pair's_order": {"agree": 2, "disagree": 0, "too_close_to_tell": 4}, "mean_difference": 5.42, "mean_absolute_difference_as_percent_of_the_mean_size": 1.6, "mean_absolute_difference_in_changes_between_members_as_percent_of_their_mean_size": null}}}, {"quantity": "the length of the bond that breaks, in Å", "methods_and_checks": ["Relaxed in PBE0-D3(BJ), in the DFT code. On 33 measured gas-phase bond lengths, PBE0-D3(BJ) is off by a mean of 0.009 Å (0.5%), and passes the marks that were set beforehand."], "members": [{"member": "GeMe(OMe)3", "PBE0-D3(BJ)": 1.914}, {"member": "GeMe2(OMe)2", "PBE0-D3(BJ)": 1.929}, {"member": "GeMe3(OMe)", "PBE0-D3(BJ)": 1.947}, {"member": "GeMe4", "PBE0-D3(BJ)": 1.952}]}]}